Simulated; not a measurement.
{"formula": "RbTl(SH)2", "space_group": "I4/m", "property": "refractive index and optical absorption", "method": {"name": "r²SCAN by independent particles, moved to HSE06's gap, without excitons, local fields, phonons or spin–orbit coupling", "program": "dft", "known_error": "In our tests on 54 crystals with direct gaps over 1.2 eV, it missed the refractive index measured below the gap by 3% on average, while Abbe numbers were about a quarter too high, and absorption near the edge was often only half the measured."}, "notes": ["If p, d or f levels of Tl form a band edge, spin–orbit coupling mixes them, which can brighten a weak or forbidden transition, though not one that parity forbids, and can shrink the spread between polarisations.", "The onsets share the error of HSE06's gap. In our tests on 56 compounds of Tl, Pb or Bi, HSE06 without spin–orbit coupling missed the measured gap by 0.5 eV on average, and was usually too wide.", "Coordinates of k are in the reciprocal axes of the conventional cell.", "The remaining notes are on the crystal's structure and ground state.", "The gap in r²SCAN is typically 20 to 30% too narrow, by our tests.", "With spin–orbit coupling a gap in r²SCAN is usually too narrow, so it needn't be nearer the real one than the gap without."], "caution": "Some of these results are doubtful; see the notes after them.", "values": {"refractive_index_at_long_wavelengths": 2.15, "electronic_permittivity": 4.63, "refractive_index_at_589_nm": 2.28, "refractive_index_at_589_nm_by_polarisation": {"across c": 2.3, "along c": 2.26}, "birefringence_at_long_wavelengths": 0.043, "birefringence_at_589_nm": 0.04, "abbe_number": 11, "onset_of_direct_absorption_at_1_per_μm_eV": 3.0, "onset_above_band_gap_eV": 0.21, "onset_of_direct_absorption_at_10_per_μm_eV": 3.81, "direct_absorption_at_589_nm_per_μm": 0, "efficiency_of_an_ideal_solar_cell_0.5_μm_thick_by_direct_absorption_percent": 4.6}, "structure": {"cell": {"a": 7.714, "c": 8.996}, "sites": [["Rb", "4d", 0, 0.5, 0.25], ["Tl", "4e", 0, 0, 0.2062], ["H", "8h", 0.2474, 0.3929, 0], ["S", "8h", 0.2175, 0.746, 0]], "relaxed_in": "r²SCAN", "starting_structure": "a calculated one, made by putting other elements into a structure from the Materials Project or the Crystallography Open Database and relaxing it with the learned potential PET-OMat"}, "ground_state": {"method": "r²SCAN", "program": "dft", "energy_above_hull_meV_per_atom": 4, "magnetic_order": "none"}, "notes_on_the_results": {"notes": ["Every transition is moved up by 0.40 eV, which makes the least direct gap 2.79 eV, as in HSE06. That is also its band gap.", "The transition across r²SCAN's least direct gap, at the zone-boundary point k = (0, 0, 1), is forbidden or nearly so: its Kane energy 2|p|²/m is under 0.01 eV. The first transition at that point whose mean Kane energy is 1 eV or more lies 0.05 eV higher.", "Some polarisation reaches 1 per μm at 2.85 eV, and at 3.42 eV all of them do, a spread of 0.57 eV. By axis, it is first reached at 3.42 eV across c and 2.85 eV along c.", "Up to 10 eV, the mean ε₂, smoothed by 0.1 eV, has peaks of 8.2 at 4.4 eV and 3.8 at 8.5 eV.", "Sunlight (AM1.5G) offers 3.2 mA/cm² above the band gap of 2.79 eV, of which a film 500 nm thick on a mirror, with no reflection at its front, absorbs 2.0. With only the radiative loss of a perfect absorber with that gap, a film's efficiency would be 4.6%.", "Spin–orbit coupling, which is left out, narrows the least direct gap by 0.25 eV, and may move the onsets by as much. The Abbe number would be lower, with the edge so near to blue light."]}, "run_times": {"this_property": ["HSE06 single point with band energies (12 atoms, 45 k-points, bands at 5 k-points): 23 s on 16 vCPUs (Intel Xeon).", "r²SCAN single point with independent-particle optics (12 atoms, 4×4×4 k-mesh, 87 bands, k·p interpolation between the k-points): 40 s on 4 vCPUs (Intel Xeon).", "r²SCAN single point with independent-particle optics (12 atoms, 4×4×4 k-mesh, 1 k-point for the optics, 21 empty bands): 11 s on 4 vCPUs (Intel Xeon).", "Together these used 9.5 vCPU-minutes."]}}